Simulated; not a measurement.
{"formula": "Ca3B2N4", "space_group": "Pnnm", "property": "point defect", "of": {"defect": "interstitial N"}, "method": {"name": "r²SCAN supercell at one k-point, searched from several starting structures in PBEsol, corrected for its size, and set against HSE06's band edges", "program": "VASP 6.6.1, with our DFT code for the band edges and the permittivity, and pydefect 0.10.1 for the correction"}, "notes": ["Charges from +1 to −3 were calculated, in a supercell of 108 atoms whose images lie 12.6 Å apart. There, at one mean-value k-point, away from Γ, VASP relaxed 17 defect structures with PBEsol, and then, with r²SCAN, the best at each charge that the defect held. A relaxation stops, often at its first step in the second functional, once it is predicted to gain under 4 meV more in the first or 8 meV in the second, and that gain is counted. One that runs out of steps may have up to 50 meV left. The size correction (after Kumagai and Oba) uses a static permittivity of 13.5 to 14.4 by axis.", "Each charge's spin was chosen at a k-point that splits degenerate levels, and in PBEsol unless another came close there, so a higher one may be the true one. Only its likeliest places were calculated, so a lower one may have been missed. Only the nearest neighbours are listed, so longer bonds may be left out.", "The remaining notes are on the crystal's structure and ground state.", "The gap in r²SCAN is typically 20 to 30% too narrow, by our tests."], "caution": "Some of these results are doubtful; see the notes after them.", "structure": {"cell": {"a": 7.354, "b": 10.429, "c": 10.191}, "sites": [["Ca", "2a", 0, 0, 0], ["Ca", "2b", 0, 0, 0.5], ["Ca", "2c", 0, 0.5, 0], ["Ca", "4g", 0.2471, 0.2416, 0], ["Ca", "8h", 0.0096, 0.7394, 0.2536], ["B", "4g", 0.259, 0.7399, 0], ["B", "8h", 0.238, 0.0043, 0.2553], ["N", "4g", 0.0773, 0.7457, 0], ["N", "4g", 0.4392, 0.728, 0], ["N", "8h", 0.2067, 0.1031, 0.1762], ["N", "8h", 0.2337, 0.4082, 0.1602]], "relaxed_in": "r²SCAN", "starting_structure": "a calculated one from the Alexandria database"}, "values": {"stable_charges": null, "transition_levels": null, "formation_energy_with_fermi_level_at_valence_band_top_eV": null, "formation_energy_with_fermi_level_in_mid_gap_eV": null}, "ground_state": {"method": "r²SCAN", "program": "our DFT code", "energy_above_hull_meV_per_atom": 0, "magnetic_order": "none"}, "notes_on_the_results": {"notes": ["The band edges are HSE06's, by our DFT code, 3.6 eV apart. Aligned by the mean electrostatic potential, HSE06's valence-band top lies 0.49 eV below r²SCAN's, and its conduction-band bottom 0.17 eV above r²SCAN's, whose gap is 2.90 eV with the supercell's settings. Unless it is said below, a deep level stays put while those edges move, so its depth changes by that edge's shift.", "The defect's levels aren't settled, since at a charge of +1, −1 and −3 a run didn't finish or didn't settle.", "The study goes on without counting those runs of the defect, so none of the numbers below is settled. As the Fermi level rises through the gap, the defect's charge goes from +1 to 0, then −1, then −2, then −3. (+1/0) lies 0.46 eV above the valence-band top and 3.11 eV below the conduction-band bottom. (0/−1) lies 1.91 eV above the valence-band top and 1.66 eV below the conduction-band bottom. (−1/−2) isn't settled: it comes out 2.06 eV above the valence-band top and 1.51 eV below the conduction-band bottom, but would move towards the trapped hole's level by as much as that one is too deep. The crossing (−1/−3) doesn't depend on that, and lies 2.22 eV above the valence-band top. (−2/−3) lies 2.38 eV above the valence-band top and 1.19 eV below the conduction-band bottom: its hole traps itself on and around one N (one with 1 B and 4 Ca neighbours). That comes from the closed shell's own orbital, counted from the band edge, which avoids the self-interaction that spreads such a carrier. This level moves with that edge, so HSE06's shift is no part of its depth.", "At a charge of −3, it has 2 B at 1.47 Å. At a charge of −1, it has 1 B at 1.45 Å, 1 N at 1.58 Å and 1 Ca at 2.21 Å, and one N atom has moved 0.8 Å away from it. At a charge of 0, with one unpaired electron and 86% of the atoms' spin on two N, it has 1 N at 1.42 Å and 1 B at 1.46 Å, and one N atom has moved 0.7 Å away from it. At a charge of +1, it has 1 N at 1.32 Å and 1 B at 1.49 Å, and one N atom has moved 0.8 Å away from it. At a charge of −2 the defect has the trapped hole. 40% of its orbital is on one N, with 36% in all on two more N nearby. The first N's bond to B, of 1.47 Å, shortens by 0.02 Å, and its 4 bonds to Ca, of 2.30 to 2.66 Å, lengthen by between 0.01 and 0.11 Å.", "Formation energy, not settled: 3.63 eV with the Fermi level in mid-gap (3.17 eV at the valence-band top and −0.74 eV at the conduction-band bottom), under the conditions of growth that favour the defect most, with a chemical potential, counted from the element at 0 K, of −1.03 eV for N, in equilibrium with N₂ gas at 1000 K and 1 bar. Under the conditions that favour it least, it costs 1.73 eV more. Where the energy is below zero, the defect would form until it had moved the Fermi level.", "At a charge of −1 the defect can capture a hole from the valence-band top, which frees 1.91 eV. Its luminescence isn't settled, since its levels aren't, so these numbers are only for information. The atoms then move, by 2.3 amu^½ Å in mass-weighted distance, and give 1.12 eV to phonons, so the emission peaks at 0.79 eV. Of that relaxation, 0.31 eV is the correction for the cell's size, mostly for the ions' polarisation beyond it. The motion and its forces are only those within the cell. By the forces that set off that motion, the phonons' mean energy is 73 meV, and so the Huang–Rhys factor is 15. That makes the band 0.67 eV wide at half its height in the cold, and 0.71 eV at 300 K. The two states' parabolas cross 0.14 eV up, which is the classical barrier to capture without light. Any error in HSE06's gap passes into these energies.", "At a charge of +1, −1 and −3 at least one starting structure didn't settle, or rearranged the whole cell, and is left out.", "Another form of this crystal is 3 meV per atom lower, so this one may be unstable to a distortion that this supercell can't hold."], "on_the_method": {"known_error": "This sort of defect wasn't checked systematically, but donors' levels deeper than 0.1 eV were 0.4 eV from measured ones on average, and anion vacancies' 0.6 eV; formation energies were 0.5 eV off for Schottky and Frenkel pairs, nearly all in halides, and a like calculation of neutral oxygen vacancies was 0.8 eV off."}}, "run_times": {"this_property": ["Our DFT code, r²SCAN single point (54 atoms, 3×3×3 k-mesh): 15 s on 16 vCPUs (AMD EPYC).", "Our DFT code, HSE06 single point (54 atoms, 3×3×3 k-mesh): 4.8 min on 32 vCPUs (AMD EPYC).", "Our DFT code, r²SCAN single point with band energies (54 atoms, 36 k-points, bands at 4 k-points): 28 s on 16 vCPUs (AMD EPYC).", "Our DFT code, r²SCAN DFPT Γ-point phonons, permittivity and Born charges with their ground state (54 atoms, 24 k-points, further k-points of its own for the field's response): 4.8 min on 16 vCPUs (AMD EPYC).", "pydefect, finite-size charge corrections, 22 runs: 2 to 6 s each on 4 vCPUs (AMD EPYC), summing to 61 s.", "Its runs, timed or not, include those on the perfect crystal, and any on an element, but not those behind its hull of competing phases."]}}